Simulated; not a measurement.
{"formula": "CsBiGeS4", "space_group": "P2_1/c", "property": "relaxed structure and ground state", "method": {"name": "PBE", "program": "dft", "in_general": "The crystal is relaxed with density functional theory in a plane-wave PAW code, using PBE, a GGA functional, with spin. DFT starts from a learned potential's guess (PET-MAD or PET-OMat) where that lies near the starting structure, and from the starting structure too where the guess goes far. A few collinear magnetic orders are tried wherever a moment survives, and the relaxation keeps the starting symmetry unless such an order lowers it. All this is at 0 K, for perfectly ordered crystals, without zero-point energy, spin–orbit coupling, a Hubbard U or long-range dispersion forces.", "caveats": ["Spin–orbit coupling, which is left out, may narrow this gap. In our tests on 266 insulators with bismuth, pooled over methods from PBE and r²SCAN to hybrids and G₀W₀, it took 0.45 eV off the gap in the median, and up to 1.7."]}, "structure": {"cell": {"a": 6.744, "b": 7.028, "c": 19.663, "beta": 112.59}, "sites": [["Cs", "4e", 0.2165, 0.2462, 0.4664], ["Bi", "4e", 0.3146, 0.6913, 0.2758], ["Ge", "4e", 0.1201, 0.2263, 0.6642], ["S", "4e", 0.1488, 0.1627, 0.7804], ["S", "4e", 0.2277, 0.744, 0.4054], ["S", "4e", 0.2925, 0.5172, 0.1403], ["S", "4e", 0.301, 0.0148, 0.1534]], "relaxed_in": "PBE", "starting_structure": "a measured one from the Crystallography Open Database", "before_relaxation": {"space_group": "P2_1/c", "cell": {"a": 6.547, "b": 6.928, "c": 18.888, "beta": 110.17}, "sites": [["Cs", "4e", 0.2272, 0.2452, 0.4649], ["Bi", "4e", 0.3212, 0.6867, 0.2776], ["Ge", "4e", 0.1243, 0.2187, 0.6595], ["S", "4e", 0.1519, 0.1623, 0.779], ["S", "4e", 0.2212, 0.7455, 0.409], ["S", "4e", 0.2991, 0.5276, 0.1351], ["S", "4e", 0.3047, 0.0183, 0.148]]}}, "values": {"volume_Å3_per_atom": 30.73, "density_g_per_cm3": 4.19, "formation_energy_eV_per_atom": -0.668, "band_gap_eV": 1.98, "least_direct_gap_eV": 2.07, "magnetic_order": "none"}, "measured": ["Measured at 153 K: a = 6.547 Å, b = 6.928 Å, c = 18.888 Å and β = 110.17° (Yao et al., Inorganic Chemistry, 2002; COD 4319065). The relaxed volume is 7.0% larger. In the measured cell, the relaxed fractional coordinates put every atom within 0.14 Å of its measured place."], "notes_on_the_results": {"notes": ["Relaxed CsBiGeS₄: space group P2_1/c, 28 atoms in the primitive cell, 30.73 Å³ per atom, 4.19 g/cm³", "Neighbours: Cs has 8 S at 3.57 to 3.88 Å [1 more S at 4.60 Å]. Bi has 7 S at 2.72 to 3.41 Å. Ge has 4 S (2 at 2.22, 1 at 2.25 and 1 at 2.26 Å) [GeS₄ tetrahedron, angles 102 to 117°]. S1 has 1 Ge at 2.26 Å, 2 Bi at 2.74 and 3.06 Å and 1 Cs at 3.57 Å. S2 has 1 Ge at 2.22 Å, 1 Bi at 2.85 Å (Ge–S–Bi 90°) and 3 Cs (1 at 3.63, 1 at 3.71 and 1 at 3.74 Å). S3 and S4 have 1 Ge at 2.22 to 2.25 Å, 2 Bi (1 at 2.72 to 2.88 and 1 at 3.29 to 3.41 Å) and 2 Cs at 3.64 to 3.88 Å. The shortest Bi–Ge distance is 3.58 Å.", "Formation energy: −0.668 eV per atom, from bcc Cs (space group Im-3m), rhombohedral Bi (space group R-3m), Ge (space group Fd-3m) and orthorhombic S₈ (space group Fddd).", "Magnetism: no moments survive from a start with parallel spins.", "Band gap (PBE): 1.98 eV, indirect, from a point near k = (0.26, 0.16, 0.03) to the zone-boundary point k = (0.5, 0, −1). At their nearest, the two edges' k-points lie 0.28 Å⁻¹ apart. The least direct gap is 2.07 eV, at the zone-boundary point k = (0.5, 0, −1). Spin–orbit coupling, which is left out, may narrow this gap. In our tests on 266 insulators with bismuth, pooled over methods from PBE and r²SCAN to hybrids and G₀W₀, it took 0.45 eV off the gap in the median, and up to 1.7. Here k is in the reciprocal axes of the conventional cell."]}, "run_times": {"this_calculation": ["PBE single point (28 atoms, 12 k-points, spin-polarised): 40 s on 4 vCPUs (Intel Xeon).", "PBE single point (28 atoms, 50 k-points): 16 s on 16 vCPUs (AMD EPYC).", "PBE relaxation (28 atoms, 12 k-points, 9 steps): 18 s on 16 vCPUs (Intel Xeon).", "PBE single point with band energies, 3 runs (28 atoms, 12 k-points): from 13 s (bands at 17 k-points) to 23 s (bands at 45 k-points) on 16 vCPUs, summing to 50 s.", "Together these used 25 vCPU-minutes."]}}